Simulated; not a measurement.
{"formula": "SnRuS", "space_group": "P2_1/c", "property": "relaxed structure and formation energy", "method": {"name": "r²SCAN", "program": "dft", "known_error": "On compounds other than oxides and halides in our tests, it missed measured formation enthalpies by 0.06 eV per atom and volumes by 1.6% on average. Its competing phases and elements may have used one too. Put on one zero, their energies agreed within 0.13 meV per atom in nine of ten, but about one magnetic run in fifty ended in another state."}, "notes": ["A learned potential took the relaxation's first steps, and DFT finished it. No distortion of lower symmetry was looked for, except any that an order of spins or orbitals brings, so the crystal may be unstable against one.", "The values with spin–orbit coupling rest on a further run, with no atom moved. All the others leave it out.", "The hull is built from a list of measured and predicted phases of these elements, in the same method. Most of those were relaxed by a learned potential and then loosely by DFT, which in a few left the potential's cell as it was.", "In our tests the cohesive energies of 22 transition metals missed by 0.4 eV per atom on average, and a compound carries its elements' errors in proportion.", "The states at the Fermi level are averaged over about 0.1 eV.", "Our list of phases has no other structure of this formula, so none was compared."], "structure": {"cell": {"a": 6.228, "b": 6.149, "c": 6.255, "beta": 108.86}, "sites": [["Sn", "4e", 0.1386, 0.13, 0.3757], ["Ru", "4e", 0.3081, 0.5206, 0.3128], ["S", "4e", 0.3549, 0.6396, 0.672]], "relaxed_in": "r²SCAN", "before_relaxation": {"source": "a calculated one from the Alexandria database", "space_group": "P2_1/c", "cell": {"a": 6.259, "b": 6.199, "c": 6.303, "beta": 108.99}, "sites": [["Sn", "4e", 0.1394, 0.1317, 0.3763], ["Ru", "4e", 0.3095, 0.522, 0.3118], ["S", "4e", 0.3536, 0.6404, 0.6703]]}}, "values": {"formation_energy_eV_per_atom": -0.349, "energy_above_hull_meV_per_atom": 83, "cohesive_energy_eV_per_atom": 4.52, "band_gap_eV": 0.0, "states_at_fermi_level_per_eV_per_atom": 0.42, "unenhanced_sommerfeld_coefficient_mJ_per_K2_per_mol_of_atoms": 1.0, "density_g_per_cm3": 7.38, "volume_Å3_per_atom": 18.89, "magnetic_order": "none", "formation_energy_with_spin_orbit_eV_per_atom": -0.348, "band_gap_with_spin_orbit_eV": 0.0, "states_at_fermi_level_with_spin_orbit_per_eV_per_atom": 0.42, "dimensions_of_bonding": 3, "is_polar": false, "nearest_neighbours_Å": {"Ru–S": 2.29, "Sn–S": 2.7}, "neighbours": {"Sn": "2 S at 2.70 and 3.31 Å, 3 Ru (1 at 2.70, 1 at 2.73 and 1 at 2.75 Å) and 3 Sn (1 at 3.11 and 2 at 3.46 Å) [3 more S at 3.49 to 3.57 Å]", "Ru": "3 S (2 at 2.29 and 1 at 2.32 Å), 3 Sn (1 at 2.70, 1 at 2.73 and 1 at 2.75 Å) and 1 Ru at 2.76 Å", "S": "3 Ru (2 at 2.29 and 1 at 2.32 Å) and 2 Sn at 2.70 and 3.31 Å"}, "lowest_mixture_of_other_formulas": [{"formula": "RuS2", "space_group": "Pa-3", "share_of_atoms": 0.5, "formation_energy_eV_per_atom": -0.703, "structure_is_from": "the Materials Project"}, {"formula": "Ru3Sn7", "space_group": "Im-3m", "share_of_atoms": 0.333, "formation_energy_eV_per_atom": -0.166, "structure_is_from": "the Materials Project"}, {"formula": "Ru2Sn3", "space_group": "P-4c2", "share_of_atoms": 0.167, "formation_energy_eV_per_atom": -0.151, "structure_is_from": "the Materials Project"}], "energy_above_that_mixture_meV_per_atom": 83}, "notes_on_the_results": {"notes": ["Through its 3 S, Ru shares an edge with 1 Ru, and corners with 4 Ru (Ru–S–Ru 127 to 132°). That count leaves out Sn.", "The formation energy is relative to grey Sn, hcp Ru and orthorhombic S₈.", "No lower state came from starting with parallel or opposed spins."]}, "run_times": {"relaxation_and_ground_state": ["The learned potential PET-MAD, first guess at the structure, which DFT may not use (12 atoms): 17 s on 4 vCPUs (AMD EPYC).", "r²SCAN single point, 3 runs (12 atoms): from 14 s to 20 s (both of those: 144 k-points, light settings) on 4 vCPUs (AMD EPYC), summing to 54 s.", "r²SCAN single point, 9 runs: from 9 s (12 atoms, 144 k-points, spin-polarised, light settings) to 18 s (24 atoms, 72 k-points, spin-polarised, light settings) on 16 vCPUs (AMD EPYC), summing to 2.0 min.", "r²SCAN relaxation (12 atoms, 180 k-points, 9 steps): 22 s on 16 vCPUs (AMD EPYC).", "r²SCAN single point with band energies (12 atoms, 192 k-points, bands at 311 k-points): 20 s on 16 vCPUs (AMD EPYC).", "r²SCAN single point with density of states (12 atoms, 90 k-points, 720-point k-mesh for the density of states): 11 s on 16 vCPUs (AMD EPYC).", "r²SCAN+SOC single point with density of states (12 atoms, 90 k-points, 720-point k-mesh for the density of states): 49 s on 16 vCPUs (AMD EPYC).", "Together these used 63 vCPU-minutes."]}}